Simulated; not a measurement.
{"formula": "RbAcSnSe3", "space_group": "P2_1/m", "property": "Bader charges", "method": {"name": "r²SCAN+rVV10, with Bader's analysis of the density", "program": "our DFT code", "known_error": "In our tests on over 100 crystals, our DFT code's and VASP's mean charges of an element differed by 0.01 e in the median, and by about 0.3 e at most, in perchlorates, where our DFT code's match a calculation with all the electrons."}, "notes": ["Sites are numbered by element in the order of the structure's list, and are given only where an element's atoms differ by 0.05 e or more.", "A Bader charge is not an oxidation state: in a salt it's usually smaller, and in an alloy it also counts how the atoms share the space.", "Our own script averages the atoms' charges, and gives any maximum of the density on a bond between two like atoms of a non-metal or metalloid to those atoms.", "The values leave out spin–orbit coupling.", "The remaining notes are on the crystal's structure and ground state.", "The gap in r²SCAN+rVV10 is typically 20 to 30% too narrow, by our tests."], "values": {"mean_charges_e": {"Rb": 0.82, "Ac": 1.99, "Sn": 0.72, "Se": -1.17}, "charges_of_unlike_sites_e": {"Se1": -1.15, "Se2": -1.37, "Se3": -1.0}, "mean_basin_volumes_Å3": {"Rb": 29.7, "Ac": 26.2, "Sn": 26.3, "Se": 42.2}}, "structure": {"cell": {"a": 8.855, "b": 4.37, "c": 11.714, "beta": 104.44}, "sites": [["Rb", "2e", 0.2536, 0.25, 0.2865], ["Ac", "2e", 0.6622, 0.25, 0.1503], ["Sn", "2e", 0.1328, 0.25, 0.5602], ["Se", "2e", 0.0781, 0.25, 0.7718], ["Se", "2e", 0.5888, 0.25, 0.8807], ["Se", "2e", 0.6642, 0.25, 0.419]], "relaxed_in": "r²SCAN+rVV10", "starting_structure": "a calculated one from the Alexandria database"}, "ground_state": {"method": "r²SCAN+rVV10", "program": "our DFT code", "energy_above_hull_meV_per_atom": 61, "magnetic_order": "none"}, "notes_on_the_results": {"notes": ["The basins leave out 5% of the cell, where the density is under 0.001 electrons per bohr³."]}, "run_times": {"this_property": ["Our DFT code, r²SCAN+rVV10 single point with Bader charges (12 atoms, 100 k-points): 33 s on 16 vCPUs (Intel Xeon)."]}}